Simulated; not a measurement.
{"formula": "LaCu4Zn", "space_group": "F-43m", "property": "relaxed structure and formation energy", "method": {"name": "r²SCAN", "program": "dft", "known_error": "On alloys and other crystals with few anions or none in our tests, it missed measured formation enthalpies by 0.05 eV per atom and volumes by 1.5% on average. Its competing phases and elements may have used any of our builds. Put on one zero, their energies agreed within 0.13 meV per atom in nine of ten, but about one magnetic run in fifty ended in another state."}, "notes": ["A learned potential took the relaxation's first steps, and DFT finished it. No distortion of lower symmetry was looked for, except any that an order of spins or orbitals brings, so the crystal may be unstable against one.", "The hull is built from a list of measured and predicted phases of these elements, in the same method. Most of those were relaxed by a learned potential and then loosely by DFT, which in a few left the potential's cell as it was.", "In our tests the cohesive energies of 22 transition metals missed by 0.4 eV per atom on average, and a compound carries its elements' errors in proportion.", "The states at the Fermi level are averaged over about 0.1 eV.", "The formation energy is relative to double hcp La, fcc Cu and hcp Zn.", "Our list of phases has no other structure of this formula, so none was compared."], "values": {"formation_energy_eV_per_atom": -0.15, "energy_above_hull_meV_per_atom": 47, "cohesive_energy_eV_per_atom": 3.65, "band_gap_eV": 0.0, "states_at_fermi_level_per_eV_per_atom": 0.53, "unenhanced_sommerfeld_coefficient_mJ_per_K2_per_mol_of_atoms": 1.24, "density_g_per_cm3": 8.11, "volume_Å3_per_atom": 15.64, "magnetic_order": "none", "dimensions_of_bonding": 3, "is_polar": false, "nearest_neighbours_Å": {"Cu–Cu": 2.5, "Cu–Zn": 2.99, "La–Cu": 3.0}, "neighbours": {"La": "12 Cu at 3.00 Å and 4 Zn at 3.12 Å", "Cu": "6 Cu (3 at 2.50 and 3 at 2.60 Å), 3 Zn at 2.99 Å and 3 La at 3.00 Å [icosahedron]", "Zn": "12 Cu at 2.99 Å and 4 La at 3.12 Å"}, "lowest_mixture_of_other_formulas": [{"formula": "LaCu5Zn", "space_group": "Pnma", "share_of_atoms": 0.75, "formation_energy_eV_per_atom": -0.18, "structure_is_from": "Alexandria"}, {"formula": "La2Cu5Zn5", "space_group": "Pmmm", "share_of_atoms": 0.143, "formation_energy_eV_per_atom": -0.285, "structure_is_from": "Alexandria"}, {"formula": "LaCu2", "space_group": "P6/mmm", "share_of_atoms": 0.107, "formation_energy_eV_per_atom": -0.195, "structure_is_from": "the Materials Project"}], "energy_above_that_mixture_meV_per_atom": 47}, "structure": {"cell": {"a": 7.214}, "sites": [["La", "4a", 0, 0, 0], ["Cu", "16e", 0.6225, 0.6225, 0.6225], ["Zn", "4c", 0.25, 0.25, 0.25]], "relaxed_in": "r²SCAN", "before_relaxation": {"source": "a calculated one from the Alexandria database", "space_group": "F-43m", "cell": {"a": 7.281}, "sites": [["La", "4a", 0, 0, 0], ["Cu", "16e", 0.6227, 0.6227, 0.6227], ["Zn", "4c", 0.25, 0.25, 0.25]]}}, "notes_on_the_results": {"notes": ["The relaxed crystal is itself among the listed phases, one from Alexandria.", "No lower state came from starting with parallel spins."]}, "run_times": {"relaxation_and_ground_state": ["The learned potential PET-MAD, first guess at the structure, which DFT may not use (6 atoms): 13 s on 4 vCPUs (AMD EPYC).", "r²SCAN single point, 5 runs (6 atoms): from 7 s (5×5×5 k-mesh, spin-polarised) to 11 s (1,024 k-points) on 4 vCPUs (AMD EPYC), summing to 41 s.", "r²SCAN relaxation (6 atoms, 432 k-points, 5 steps): 11 s on 4 vCPUs (AMD EPYC).", "r²SCAN single point with band energies (6 atoms, 8×8×8 k-mesh, bands at 96 k-points): 12 s on 4 vCPUs (AMD EPYC).", "Together these used 5.1 vCPU-minutes."]}}